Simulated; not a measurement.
{"film": "amorphous In–Ga oxide (In:Ga = 1:1)", "defect": "one H in an oxygen vacancy", "method": "Plane-wave PAW DFT in VASP 6.6.1, with the potentials In_d, Ga_d_GW, Zn, O and H, at 450 eV, in a periodic amorphous cell of about 72 metal atoms, made self-consistent at the one k-point (¼, ¼, ¼). Each run begins with a rough one in PBEsol, which in a charged cell gives a BRMIX warning, as it starts from neutral atoms. Every run is a single point at a structure that r²SCAN relaxed in our DFT code, in a cell that a learned potential had quenched. A defect's structure is a minimum from a search about one site. It needn't be the lowest there, nor its charge the stable one. The cell has one defect for about 100 O, and a uniform background cancels any charge. Its O are matched to the perfect film's by the least movement, which also names any vacant site, and a distance from the defect is from the nearest of that site and its H. r²SCAN and LAK are meta-GGAs, and HSE06 is a screened hybrid. A quadrupole coupling, as NMR sees it, is C_Q = eQV_zz/h, where V_zz is the largest principal value in size of the electric field gradient at the nucleus, with the atoms at rest and no spin. η is that tensor's asymmetry, from 0 to 1, and near 1 the sign of C_Q means little. Q is 2.85783 for ²H, −25.58 for ¹⁷O, 772 for ¹¹⁵In, 107 for ⁷¹Ga and 122 for ⁶⁷Zn, in mb (Pyykkö, Mol. Phys. 116, 1328, 2018), the last good to 8%. The cores are frozen, so their polarisation is left out. The atoms described are any H, any hydroxyl's O, the nearest metal to any H on metal and, where electrons are trapped, the nearby metal or pair of metals whose spheres gain most s electrons in r²SCAN. Beside an H, those must also match the metals that hold the electrons in our DFT code. If that leaves no O or no metal, the most changed one is added, which is that within 4 Å whose 1s level the defect moves most, up or down. In, Ga and Zn count as bonded to O within 2.65, 2.35 and 2.5 Å, and to H within 2.45, 2.2 and 2.25, and H to O within 1.3.", "film's_making": "The film is modelled by 8 cubic, periodic and stoichiometric cells of 180 atoms, with no surface and no hydrogen of their own. A learned potential cooled each from a melt, at 10 K/ps from 1,900 to 700 K, at no pressure. r²SCAN relaxed the cells to zero pressure, though a cube keeps a shear stress of about 1 GPa, and aged them: it put a vacancy (neutral, and +2) or a proton at each O, or a hydride beside each metal atom, relaxed, undid that and relaxed again, and kept any form that was over 0.04 eV lower with no O–O or metal–metal bond. A wider search can still find lower ones. A sputtered or ALD film isn't made so, and its structure may differ.", "known_errors": "Against PySCF's r²SCAN with all electrons in 11 small molecules, the gradients at In, Ga and Zn were on average 10 to 12% too small with the usual potentials, and 2 to 4% with semicore ones, which free the next s and p shells. With either they were about 4% too small at O, and 3% too large at H. In four cells of amorphous InGaZnO₄, semicore potentials raised In's by 10%, Ga's by 9% and Zn's by 4%. No value here is corrected for that. In five defects' cells with the usual potentials, a cutoff of 600 eV or four k-points moved an element's in r²SCAN by under 1% on average. No larger cell was tried, and no second code has repeated a film.", "lab_check": "Against seven measured couplings of Zn, Ga and O in crystalline oxides and hydroxides, r²SCAN's median miss was 20%, which misses our bar of 15%, LAK's 20% and HSE06's 18%. r²SCAN's were 20 to 26% too small at three Ga, 43% at the one Zn, and up to 17% too large at three O. With semicore potentials, which we tried afterwards, its median miss was 18%. We found none at In or H, or in a film.", "series": "Quadrupole couplings: single H atoms in oxygen vacancies in amorphous In–Ga oxide (In:Ga = 1:1)", "cell": {"name": "cell 4, site 163, from a later search", "atoms_with_no_defect": "In36 Ga36 O108", "side_Å": 13.31, "film's_density_g/cm³": 6.02}, "charge": "−1", "hydrogen_is": "H on metal", "metals_about_the_vacant_site_in_the_perfect_film": "In3", "atoms_within_4_Å_of_the_defect_or_described_below,_by_their_numbers_in_this_cell,_xyz_in_Å": "the vacant site: -1.03 -2.19 0.54; H 179: 0.00 0.00 0.00; In 4: -1.72 -3.56 0.80; In 3: -1.34 -0.55 -0.94; In 2: -1.17 -1.23 2.13; O 72: 1.79 1.33 0.70; Ga 55: 1.47 0.29 2.15; O 99: 1.08 -1.49 2.00; O 123: -0.76 -4.53 -0.84; O 122: -2.65 -0.03 0.94; O 156: 0.14 -1.80 -2.07; Ga 71: 2.40 1.20 -0.97; O 89: -1.25 0.91 -2.45; O 160: -0.26 0.47 2.91; O 157: -3.80 -3.25 0.69; Ga 68: -0.43 2.43 -1.89; O 106: -1.12 2.92 -0.23; Ga 58: 0.33 -3.59 -1.99; O 136: -3.27 -1.15 -1.54; O 142: -2.43 -2.59 3.49; O 172: -1.58 -5.14 2.10; O 74: 1.42 2.41 -2.03; O 77: 2.65 -0.18 -2.26; In 30: -4.44 -1.32 0.48; In 23: 2.12 -3.23 1.88; Ga 44: 1.24 -0.87 -3.26; O 82: 1.27 -4.92 1.26; In 8: -3.20 2.05 0.82", "about_this_form": ["Its H is bonded as at charge +1, and metals nearby trap the two further electrons. Except in Ga-rich films with no In, such forms nearly always lie over their site's form at +1 in HSE06, even with the Fermi level at the conduction edge."], "nuclei": [{"nucleus": "²H of atom 179", "is": "an H on metal", "neighbours_(and_how_many_O_each_metal_has)": "In at 1.73 Å (4 O); nearest O at 2.33 and 2.72 Å", "C_Q_MHz": {"r²SCAN": 0.057, "LAK": 0.06, "HSE06": 0.057}, "η": {"r²SCAN": 0.18, "LAK": 0.19, "HSE06": 0.18}}, {"nucleus": "¹⁷O of atom 157", "is": "the most changed O within 4 Å", "neighbours_(and_how_many_O_each_metal_has)": "In at 2.04 Å (6 O), In at 2.08 Å (7 O), In at 2.10 Å (3 O)", "from_the_defect_Å": 2.97, "in_the_perfect_film": "In at 2.06 Å (6 O), In at 2.08 Å (5 O), In at 2.12 Å (7 O), Ga at 2.22 Å (5 O)", "moved_from_there_Å": 0.49, "in_the_perfect_film_in_r²SCAN": {"C_Q_MHz": 1.62, "η": 0.57}, "C_Q_MHz": {"r²SCAN": 4.24, "LAK": 3.8, "HSE06": 4.53}, "η": {"r²SCAN": 0.35, "LAK": 0.36, "HSE06": 0.31}}, {"nucleus": "¹¹⁵In of atom 3", "is": "the nearest metal to an H on metal", "neighbours": "O at 2.09, 2.11, 2.25 and 2.35 Å; H at 1.73 Å; nearest metal In at 3.15 Å", "from_the_defect_Å": 1.73, "in_the_perfect_film": "O at 2.04, 2.06, 2.16, 2.22 and 2.25 Å; nearest metal In at 3.24 Å", "moved_from_there_Å": 0.19, "in_the_perfect_film_in_r²SCAN": {"C_Q_MHz": -338, "η": 0.84}, "C_Q_MHz": {"r²SCAN": -442, "LAK": -437, "HSE06": -463}, "η": {"r²SCAN": 0.6, "LAK": 0.59, "HSE06": 0.59}}, {"nucleus": "¹¹⁵In of atom 4", "is": "a metal with a share of the trapped electrons", "neighbours": "O at 2.05, 2.10 and 2.13 Å; nearest metal In at 2.75 Å", "from_the_defect_Å": 1.56, "in_the_perfect_film": "O at 2.05, 2.05, 2.08, 2.10 and 2.22 Å; nearest metal Ga at 3.00 Å", "moved_from_there_Å": 0.58, "s_electrons_gained_in_r²SCAN": 0.15, "in_the_perfect_film_in_r²SCAN": {"C_Q_MHz": 237, "η": 0.24}, "C_Q_MHz": {"r²SCAN": -258, "LAK": -271, "HSE06": -273}, "η": {"r²SCAN": 0.59, "LAK": 0.55, "HSE06": 0.58}}, {"nucleus": "¹¹⁵In of atom 2", "is": "a metal with a share of the trapped electrons", "neighbours": "O at 2.07, 2.25, 2.27 and 2.30 Å; nearest metal In at 2.75 Å", "from_the_defect_Å": 1.87, "in_the_perfect_film": "O at 2.06, 2.09, 2.11, 2.25 and 2.29 Å; nearest metal Ga at 2.98 Å", "moved_from_there_Å": 0.24, "s_electrons_gained_in_r²SCAN": 0.1, "in_the_perfect_film_in_r²SCAN": {"C_Q_MHz": -245, "η": 0.55}, "C_Q_MHz": {"r²SCAN": -390, "LAK": -396, "HSE06": -410}, "η": {"r²SCAN": 0.52, "LAK": 0.5, "HSE06": 0.51}}], "other_atoms_within_4_Å": {"columns": "the atom (and its neighbours), its distance from the defect in Å, C_Q in MHz in the perfect film in r²SCAN, the same here in r²SCAN, LAK and HSE06, and η here in r²SCAN", "rows": ["O 72 (Ga2) 2.33 -5.54 -6.06 -5.66 -6.35 0.77", "Ga 55 (4 O) 2.62 17.9 19.7 19.6 20.4 0.81", "O 99 (In2Ga) 2.66 5.62 5.31 4.78 5.53 0.56", "O 123 (InGa2) 2.72 6.33 6.51 6.11 6.69 0.34", "O 122 (In4) 2.73 -1.97 -2.86 -2.68 -2.93 0.48", "O 156 (InGa2) 2.75 5.95 6.00 5.59 6.21 0.45", "Ga 71 (4 O) 2.85 -16.1 -19.9 -20.0 -21.0 0.95", "O 89 (InGa2) 2.89 6.47 5.93 5.64 6.10 0.49", "O 160 (InGa2) 2.96 5.12 4.95 4.47 5.22 0.24", "Ga 68 (4 O) 3.11 16.2 14.8 14.7 15.2 0.57", "O 106 (In3Ga) 3.14 3.16 3.23 3.07 3.35 0.52", "Ga 58 (4 O) 3.19 21.1 19.2 19.3 20.3 0.42", "O 136 (In4) 3.24 -1.41 -2.30 2.13 -2.44 0.99", "O 142 (InGa2) 3.30 6.74 6.21 5.87 6.38 0.21", "O 172 (In2Ga) 3.38 3.27 3.47 3.20 3.67 0.45", "O 74 (InGa2) 3.46 6.22 6.45 6.00 6.69 0.12", "O 77 (Ga3) 3.48 6.20 6.30 5.85 6.51 0.17", "In 30 (6 O) 3.52 -382 -372 -372 -391 0.07", "In 23 (4 O) 3.57 321 286 282 -307 0.99", "Ga 44 (4 O) 3.59 -12.0 -14.1 -14.1 -14.8 0.47", "O 82 (In2) 3.64 5.78 5.50 5.05 5.81 0.75", "In 8 (6 O) 3.89 -162 -172 -170 -180 0.79"]}, "run_times": ["r²SCAN ground state, with core levels and field gradients, in VASP, 2 runs (180 atoms): 721 to 800 s each on 16 vCPUs (AMD EPYC).", "LAK ground state, with core levels and field gradients, in VASP (180 atoms): 756 s on 16 vCPUs (AMD EPYC).", "HSE06 ground state, with core levels and field gradients, in VASP (180 atoms): 3,366 s on 16 vCPUs (Intel Xeon)."]}